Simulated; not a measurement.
{"formula": "CaHAt2", "space_group": "P-1", "property": "band gap", "method": {"name": "HSE06, without phonons or spin–orbit coupling, but for the values that name the coupling", "program": "dft", "known_error": "We have no test against measurement on compounds of At, and in our tests on ten ionic halides to which it gave 4 to 6 eV, HSE06 was 1.1 to 2.6 eV narrower than the measured band gap."}, "notes": ["The change that spin–orbit coupling makes to the gap is from HSE06 made self-consistent with it.", "The remaining notes are on the crystal's structure and ground state.", "Nearly all the compounds of At from which the hull is built are copies of like elements' compounds, so a missing competing phase is likelier than usual.", "Spin–orbit coupling, left out unless a result names it, is strong in At. In our r²SCAN tests it raised four astatides' formation energies by 0.2 eV per At atom, lowered KAtF₄'s by as much, and narrowed the astatides' gaps by up to 0.9 eV."], "values": {"band_gap_eV": 4.41, "gap_type": "direct", "valence_top_at": "Γ", "conduction_bottom_at": "Γ", "least_direct_gap_eV": 4.41, "band_gap_with_spin_orbit_eV": 3.42, "least_direct_gap_with_spin_orbit_eV": 3.42}, "structure": {"cell": {"a": 4.588, "b": 7.972, "c": 9.023, "alpha": 116.78, "beta": 104.64, "gamma": 90.07}, "sites": [["Ca", "2i", 0.2448, 0.2461, 0.4912], ["H", "2i", 0.0584, 0.0296, -0.0033], ["At", "2i", 0.132, 0.4704, 0.2625], ["At", "2i", 0.371, 0.0487, 0.7407]], "relaxed_in": "r²SCAN+rVV10", "starting_structure": "a guess, made by putting other elements into another crystal's structure, with its cell estimated from like compounds, by learned potentials and a fit to DFT's volumes"}, "ground_state": {"method": "r²SCAN+rVV10", "program": "dft", "energy_above_hull_meV_per_atom": 22, "band_gap_eV": 3.84, "band_gap_with_spin_orbit_eV": 2.94, "magnetic_order": "none"}, "run_times": {"this_property": ["HSE06 single point with band energies, 2 runs (8 atoms): 25 s (24 k-points, bands at 6 k-points) and 29 s (16 k-points, bands at 1 k-point) on 16 vCPUs (Intel Xeon).", "HSE06+SOC single point with band energies (8 atoms, 16 k-points, bands at 1 k-point): 15 min on 16 vCPUs (Intel Xeon).", "Together these used 4.4 vCPU-hours."]}}